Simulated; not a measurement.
{"formula": "MnFe6Co", "space_group": "R-3m", "property": "Bader charges", "method": {"name": "r²SCAN, with Bader's analysis of the density", "program": "our DFT code", "known_error": "In our tests on over 100 crystals, our DFT code's and VASP's mean charges of an element differed by 0.01 e in the median, and by about 0.3 e at most, in perchlorates, where our DFT code's match a calculation with all the electrons."}, "notes": ["Sites are numbered by element in the order of the structure's list, and are given only where an element's atoms differ by 0.05 e or more.", "A Bader charge is not an oxidation state: in a salt it's usually smaller, and in an alloy it also counts how the atoms share the space.", "Our own script averages the atoms' charges, and gives any maximum of the density on a bond between two like atoms of a non-metal or metalloid to those atoms.", "Electrons between the atoms, as in an electride, count as an atom's unless the density has a maximum there.", "The remaining notes are on the crystal's structure and ground state.", "r²SCAN puts the magnetic metals Cr, Fe and Co too low in energy beside many of their compounds, so one that has been made can seem unstable, most of all where that element is among its competing phases.", "r²SCAN can give a metal moments that are too large, or that the real one lacks, and can choose the wrong order."], "structure": {"cell": {"a": 4.071, "c": 20.032}, "sites": [["Mn", "3a", 0, 0, 0], ["Fe", "6c", 0, 0, 0.1279], ["Fe", "6c", 0, 0, 0.2528], ["Fe", "6c", 0, 0, 0.3791], ["Co", "3b", 0, 0, 0.5]], "relaxed_in": "r²SCAN", "starting_structure": "a calculated one from the Alexandria database"}, "values": {"mean_charges_e": {"Mn": 0.32, "Fe": -0.01, "Co": -0.28}, "charges_of_unlike_sites_e": {"Fe1": 0.11, "Fe2": -0.08, "Fe3": -0.05}, "mean_basin_volumes_Å3": {"Mn": 11.5, "Fe": 12.0, "Co": 12.3}}, "ground_state": {"method": "r²SCAN", "program": "our DFT code", "energy_above_hull_meV_per_atom": 68, "magnetic_order": "ferromagnetic"}, "run_times": {"this_property": ["Our DFT code, r²SCAN single point with Bader charges (8 atoms, 864 k-points, spin-polarised): 89 s on 4 vCPUs (AMD EPYC)."]}}